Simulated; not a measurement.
{"material": "VN on AlN(0001)", "family": "contacts to nitride semiconductors", "design": {"semiconductor": "AlN", "face": "(0001)", "contact": "VN"}, "name": "VN on AlN(0001)", "semiconductor": "AlN", "semiconductor_face": "(0001)", "contact": "VN", "contact_structure": "rock salt", "contact_space_group": "Fm-3m", "spin": "none, so any magnetic order is left out", "terminating_element": null, "segregated_element": null, "method": "Periodic cells of alternating semiconductor and contact, each with two interfaces and its own orientation of the contact, which takes the strain. The learned potential PET-MAD chose each cell's endings and arrangement. Our DFT code then relaxed all but the semiconductor's middle in r²SCAN (PAW, 480 eV). A barrier joins r²SCAN's Fermi level to the bulk's HSE06 band edges through the electrostatic potential in that middle, with spin–orbit coupling in the valence edge. It is the named face's, and the interface energy is the mean of that face's and the opposite one's. The interface energy is against the bulk semiconductor and a bulk supercell of the strained contact that is free to distort, at the chemical potentials given, which are in the middle of any range that is left free, and against the pure element for any added atoms. That supercell has the area in which the cell was searched, and is at least 8 Å thick. The interface energy with no reservoir has each cell at the potentials that favour it least, of those that the two crystals allow. A relaxation has settled once its forces are under 0.12 eV/Å and the next step promises under 0.03 eV, or once they are under 0.35 eV/Å and two steps have gained under 0.03 eV.", "check_against_measurements": {"summary": "This method failed its comparison with measurements on such contacts. Against published electron barriers of 13 contacts on GaN and AlN, it was 1.16 eV off (root mean square), though studies of n-type and p-type layers differ by more than that among themselves. Within one study, the difference between two contacts was 1.00 eV off, which is worse than the 0.42 eV of predicting none. AlGaN₂, BN, most compounds and interface energies are unchecked. That comparison came before the search was made to favour stoichiometric faces, and a rerun of most of its cases was still worse than predicting none. The calculated gaps of GaN and AlN are 3.15 and 5.61 eV, against a measured 3.43 (Liu et al., MRS Proceedings) and 6.02 (Physical Review B 82, 075208, 2010). So these values are this method's, and aren't known to be a real contact's.", "properties": {}}, "notes": ["with one cell, the barrier is that of the arrangement found, and another search could give a different one", "on this polar face the barrier is rough, as the potential's slope in the semiconductor's middle is followed in a straight line to the face", "every interface is clean and at 0 K; the search lets the outer 3 to 4 Å of each crystal mix, which for a reactive metal can take up most or all of the contact, as that may be only 11 Å thick", "the search is short and can miss the lowest arrangement, and the barriers have no image lowering or band bending", "the k-mesh is shifted to leave out the zone's centre, so states at a band's very edge aren't sampled; a negative barrier means that the Fermi level lies in the band, and its size is rough", "VASP supplied the band edges' small steps from the k-mesh to the true extrema, and the spin–orbit shift", "the search could add or remove outer atoms, so the element that meets the contact needn't be the one that usually ends this face"], "caution": "Some of these results are doubtful; see the notes after them.", "electron_barrier_eV": 1.94, "hole_barrier_eV": 3.67, "hse06_band_gap_eV": 5.61, "interface_energy_J_per_m2": 2.13, "interface_energy_with_no_reservoir_J_per_m2": 2.13, "values_are": "means over the cells", "cells_without_a_result": 0, "barrier_standard_error_eV": 0.27, "barrier_standard_error_is": "from the 0.27 eV by which such a contact's cells usually scatter", "chemical_potentials_against_the_elements_eV": {"Al": -2.11, "N": -1.15, "V": -1.15}, "cells": [{"contact_face": "(311)", "contact_strains_percent": [0.1, -4.2], "area_angstrom2": 66.8, "formula": "Al72N122V50", "electron_barrier_eV": 1.94, "hole_barrier_eV": 3.67, "interface_energy_J_per_m2": 2.13, "rough_electron_barrier_at_the_opposite_face_eV": 3.24, "k_mesh": [4, 4, 1], "largest_force_eV_per_angstrom": 0.15, "relaxation_settled": false, "thickest_mixed_layer_angstrom": 0.0, "contact_atoms": 100, "contact_atoms_over_3.6_angstrom_from_the_semiconductors": 65, "structure_from_the_learned_potential": {"lattice_angstrom": [[-6.212, 0.0, 0.0], [3.106, -10.759, 0.0], [-1.363, -5.318, 35.947]], "species": ["N", "N", "N", "N", "N", "V", "V", "V", "V", "V", "N", "N", "N", "N", "N", "V", "V", "V", "V", "N", "N", "N", "N", "V", "N", "V", "V", "V", "V", "V", "N", "N", "N", "N", "N", "N", "N", "N", "Al", "Al", "Al", "Al", "Al", "Al", "Al", "Al", "N", "N", "N", "N", "N", "N", "N", "N", "Al", "Al", "Al", "Al", "Al", "Al", "Al", "Al", "N", "N", "N", "N", "N", "N", "N", "N", "Al", "Al", "Al", "Al", "Al", "Al", "Al", "Al", "N", "N", "N", "N", "N", "N", "N", "N", "Al", "Al", "Al", "Al", "Al", "Al", "Al", "Al", "N", "N", "N", "N", "N", "N", "N", "N", "Al", "Al", "Al", "Al", "Al", "Al", "Al", "Al", "N", "N", "N", "N", "N", "N", "N", "N", "Al", "Al", "Al", "Al", "Al", "Al", "Al", "Al", "N", "N", "N", "N", "N", "N", "N", "N", "Al", "Al", "Al", "Al", "Al", "Al", "Al", "Al", "N", "N", "N", "N", "N", "N", "N", "N", "Al", "Al", "Al", "Al", "Al", "Al", "Al", "Al", "N", "N", "N", "N", "N", "N", "N", "N", "Al", "Al", "Al", "Al", "Al", "Al", "Al", "Al", "N", "N", "N", "N", "N", "V", "V", "V", "V", "V", "N", "N", "N", "N", "N", "V", "V", "V", "V", "V", "N", "N", "N", "N", "N", "V", "V", "V", "V", "V", "N", "N", "N", "N", "N", "V", "V", "V", "V", "V", "N", "N", "N", "N", "N", "V", "V", "V", "V", "V", "N", "N", "N", "N", "N", "V", "V", "V", "V", "V", "N", "N", "N", "N", "N", "V", "V", "V", "V", "V"], "cartesian_positions_angstrom": [[-4.908, -3.68, -15.202], [-1.115, -7.923, -15.202], [-0.508, -1.455, -15.154], [0.715, -10.144, -15.149], [-2.958, -5.807, -15.189], [-0.569, -3.386, -14.48], [1.415, -5.535, -14.438], [-1.16, -9.818, -14.403], [-2.422, -1.419, -14.499], [-3.002, -7.82, -14.47], [-0.538, -5.396, -13.925], [-2.513, -3.23, -13.722], [-4.24, -1.094, -13.747], [1.379, -7.493, -13.754], [-2.986, -9.733, -13.663], [1.318, -9.447, -13.424], [-0.545, -7.419, -13.436], [-2.51, -5.167, -13.406], [0.079, -1.084, -13.346], [0.084, -2.902, -12.618], [-4.25, -4.864, -12.6], [-1.669, -0.663, -12.658], [-2.313, -7.039, -12.664], [-4.19, -2.793, -12.538], [-0.406, -9.202, -12.574], [0.169, -4.76, -12.242], [-3.342, -0.31, -12.084], [-1.692, -2.501, -12.058], [-2.127, -8.809, -12.06], [-4.028, -6.686, -12.02], [-0.04, -5.346, -10.356], [1.579, -7.974, -10.34], [-4.606, -2.705, -10.324], [-3.056, -10.691, -10.25], [-3.188, -5.502, -10.219], [-1.602, -8.142, -10.225], [-3.11, -0.024, -10.216], [-1.558, -2.671, -10.201], [0.02, -8.934, -9.739], [-1.6, -6.314, -9.724], [-3.134, -3.669, -9.706], [-1.492, -0.83, -9.667], [0.037, -3.554, -9.666], [-4.69, -0.921, -9.654], [-3.16, -8.962, -9.571], [1.483, -6.26, -9.54], [0.016, -8.961, -7.815], [-1.543, -6.279, -7.804], [-3.101, -3.607, -7.798], [0.012, -3.587, -7.791], [-1.538, -0.89, -7.78], [-4.655, -0.912, -7.766], [-3.126, -8.954, -7.712], [1.515, -6.275, -7.702], [-1.557, -2.69, -7.196], [0.005, -10.755, -7.193], [-1.541, -8.067, -7.186], [-3.1, -5.39, -7.179], [-4.642, -2.701, -7.168], [-6.203, -0.005, -7.158], [-0.031, -5.37, -7.143], [1.532, -8.074, -7.127], [-1.547, -8.07, -5.286], [-3.104, -5.384, -5.282], [-4.655, -2.696, -5.278], [1.546, -8.071, -5.252], [-0.011, -5.373, -5.263], [-1.553, -2.691, -5.294], [-3.104, 0.001, -5.291], [0.003, -0.005, -5.27], [-3.103, -8.967, -4.679], [1.55, -6.272, -4.676], [-0.002, -3.581, -4.674], [-0.004, -8.971, -4.67], [-1.557, -6.28, -4.672], [-3.102, -3.591, -4.68], [-4.654, -0.899, -4.68], [-1.554, -0.898, -4.682], [-3.106, -8.966, -2.781], [1.553, -6.276, -2.781], [0.0, -3.586, -2.781], [0.0, -8.966, -2.781], [-1.553, -6.276, -2.781], [-3.106, -3.586, -2.781], [-4.659, -0.897, -2.781], [-1.553, -0.897, -2.781], [-1.553, -8.069, -2.193], [-3.106, -5.38, -2.193], [-4.659, -2.69, -2.193], [1.553, -8.069, -2.193], [0.0, -5.38, -2.193], [-1.553, -2.69, -2.193], [-3.106, 0.0, -2.193], [0.0, 0.0, -2.193], [-1.553, -8.069, -0.294], [-3.106, -5.38, -0.294], [-4.659, -2.69, -0.294], [1.553, -8.069, -0.294], [0.0, -5.38, -0.294], [-1.553, -2.69, -0.294], [-3.106, 0.0, -0.294], [0.0, 0.0, -0.294], [-3.106, -8.966, 0.294], [1.553, -6.276, 0.294], [0.0, -3.586, 0.294], [0.0, -8.966, 0.294], [-1.553, -6.276, 0.294], [-3.106, -3.586, 0.294], [-4.659, -0.897, 0.294], [-1.553, -0.897, 0.294], [-3.106, -8.966, 2.193], [1.553, -6.276, 2.193], [0.0, -3.586, 2.193], [0.0, -8.966, 2.193], [-1.553, -6.276, 2.193], [-3.106, -3.586, 2.193], [-4.659, -0.897, 2.193], [-1.553, -0.897, 2.193], [-1.553, -8.069, 2.781], [-3.106, -5.38, 2.781], [-4.659, -2.69, 2.781], [1.553, -8.069, 2.781], [0.0, -5.38, 2.781], [-1.553, -2.69, 2.781], [-3.106, 0.0, 2.781], [0.0, 0.0, 2.781], [-1.554, -8.072, 4.692], [-3.114, -5.379, 4.709], [-4.659, -2.686, 4.726], [1.556, -8.06, 4.68], [0.003, -5.384, 4.68], [-1.553, -2.697, 4.7], [-3.108, -0.006, 4.702], [0.005, 0.009, 4.696], [-3.115, -8.95, 5.261], [1.539, -6.281, 5.277], [-0.005, -3.609, 5.254], [0.013, -8.956, 5.24], [-1.545, -6.277, 5.247], [-3.101, -3.593, 5.267], [-4.666, -0.884, 5.267], [-1.542, -0.896, 5.237], [0.035, -8.958, 7.136], [-1.537, -6.282, 7.147], [-1.524, -0.894, 7.143], [-0.008, -3.623, 7.174], [-4.676, -0.877, 7.247], [-3.126, -8.932, 7.185], [-3.097, -3.595, 7.234], [1.522, -6.276, 7.212], [0.048, -10.734, 7.672], [-1.522, -8.076, 7.688], [-3.095, -5.441, 7.698], [-4.69, -2.712, 7.663], [-1.516, -2.669, 7.704], [-3.143, -10.699, 7.741], [1.534, -8.053, 7.81], [-0.034, -5.4, 7.821], [-1.472, -8.106, 9.538], [-3.046, -0.013, 9.556], [-3.073, -5.421, 9.608], [-1.528, -2.669, 9.625], [-4.666, -2.698, 9.615], [-3.112, -10.684, 9.734], [-0.082, -5.393, 9.812], [1.522, -8.035, 9.806], [-3.088, -3.611, 9.815], [-4.639, -0.865, 9.81], [-0.037, -9.043, 10.305], [-1.556, -0.89, 10.292], [-3.032, -8.8, 10.256], [0.001, -3.545, 10.31], [-1.65, -6.434, 10.342], [1.572, -6.162, 10.328], [-2.528, -7.502, 11.874], [-0.564, -9.605, 12.042], [-4.379, -5.413, 12.074], [-1.816, -1.045, 12.107], [0.008, -3.237, 12.127], [-2.325, -9.366, 12.87], [-3.595, -0.745, 12.868], [1.977, -7.237, 12.895], [-1.752, -2.904, 12.885], [0.085, -5.087, 12.895], [-1.814, -4.89, 13.101], [1.969, -9.187, 13.114], [-3.66, -2.73, 13.105], [-5.496, -0.562, 13.092], [0.069, -7.053, 13.126], [-1.711, -6.719, 13.793], [-3.593, -4.605, 13.686], [0.789, -2.407, 13.764], [0.176, -8.873, 13.757], [-1.055, -0.252, 13.736], [-1.759, -8.768, 14.535], [-3.648, -6.603, 14.562], [-2.991, -0.148, 14.549], [0.711, -4.466, 14.559], [-1.158, -2.323, 14.546], [2.496, -8.621, 15.064], [-3.139, -2.134, 15.051], [-1.245, -4.396, 15.063], [0.568, -6.482, 15.065], [-4.958, -0.097, 15.063], [-4.935, -1.973, 15.798], [2.526, -10.523, 15.731], [-3.08, -4.085, 15.709], [0.664, -8.412, 15.735], [-1.228, -6.264, 15.813], [-4.887, -3.954, 16.533], [-0.566, -1.633, 16.419], [-3.064, -5.969, 16.508], [0.708, -10.332, 16.518], [-1.15, -8.198, 16.508], [-1.24, -10.143, 16.937], [-3.101, -8.023, 17.006], [-2.477, -1.579, 16.984], [1.243, -5.921, 16.99], [-0.619, -3.687, 16.964], [-4.286, -1.199, 17.719], [-3.121, -10.051, 17.66], [-2.543, -3.629, 17.591], [1.161, -7.904, 17.6], [-0.53, -5.543, 17.76], [-0.594, -7.567, 18.367], [-2.438, -5.424, 18.399], [1.285, -9.707, 18.387], [-4.298, -3.219, 18.354], [0.019, -1.232, 18.288], [-0.641, -9.604, 18.832], [-2.474, -7.358, 18.751], [-1.878, -0.885, 18.767], [-4.385, -5.199, 18.807], [0.019, -3.266, 18.82], [0.022, -5.086, 19.649], [-1.827, -2.88, 19.506], [1.877, -7.188, 19.518], [-3.678, -0.761, 19.588], [-2.494, -9.302, 19.509], [0.065, -7.102, 20.341], [-1.803, -4.715, 20.341], [1.896, -9.064, 20.348], [-3.615, -2.732, 20.322], [-5.566, -0.471, 19.983]]}, "structure_relaxed_in_r2scan": {"lattice_angstrom": [[-6.212, 0.0, 0.0], [3.106, -10.759, 0.0], [-1.451, -5.43, 35.985]], "species": ["N", "N", "N", "N", "N", "V", "V", "V", "V", "V", "N", "N", "N", "N", "N", "V", "V", "V", "V", "N", "N", "N", "N", "V", "N", "V", "V", "V", "V", "V", "N", "N", "N", "N", "N", "N", "N", "N", "Al", "Al", "Al", "Al", "Al", "Al", "Al", "Al", "N", "N", "N", "N", "N", "N", "N", "N", "Al", "Al", "Al", "Al", "Al", "Al", "Al", "Al", "N", "N", "N", "N", "N", "N", "N", "N", "Al", "Al", "Al", "Al", "Al", "Al", "Al", "Al", "N", "N", "N", "N", "N", "N", "N", "N", "Al", "Al", "Al", "Al", "Al", "Al", "Al", "Al", "N", "N", "N", "N", "N", "N", "N", "N", "Al", "Al", "Al", "Al", "Al", "Al", "Al", "Al", "N", "N", "N", "N", "N", "N", "N", "N", "Al", "Al", "Al", "Al", "Al", "Al", "Al", "Al", "N", "N", "N", "N", "N", "N", "N", "N", "Al", "Al", "Al", "Al", "Al", "Al", "Al", "Al", "N", "N", "N", "N", "N", "N", "N", "N", "Al", "Al", "Al", "Al", "Al", "Al", "Al", "Al", "N", "N", "N", "N", "N", "N", "N", "N", "Al", "Al", "Al", "Al", "Al", "Al", "Al", "Al", "N", "N", "N", "N", "N", "V", "V", "V", "V", "V", "N", "N", "N", "N", "N", "V", "V", "V", "V", "V", "N", "N", "N", "N", "N", "V", "V", "V", "V", "V", "N", "N", "N", "N", "N", "V", "V", "V", "V", "V", "N", "N", "N", "N", "N", "V", "V", "V", "V", "V", "N", "N", "N", "N", "N", "V", "V", "V", "V", "V", "N", "N", "N", "N", "N", "V", "V", "V", "V", "V"], "cartesian_positions_angstrom": [[-4.803, -3.588, -15.18], [-1.007, -7.85, -15.205], [-0.408, -1.39, -15.198], [0.812, -10.126, -15.135], [-2.908, -5.732, -15.186], [-0.529, -3.311, -14.543], [1.471, -5.389, -14.562], [-1.02, -9.737, -14.42], [-2.272, -1.394, -14.534], [-2.832, -7.732, -14.46], [-0.477, -5.334, -13.953], [-2.464, -3.186, -13.719], [-4.154, -1.07, -13.739], [1.478, -7.443, -13.792], [-2.865, -9.671, -13.631], [1.426, -9.429, -13.401], [-0.466, -7.337, -13.381], [-2.456, -5.102, -13.348], [0.108, -1.009, -13.345], [0.144, -2.901, -12.677], [-4.231, -4.893, -12.638], [-1.608, -0.68, -12.626], [-2.245, -6.943, -12.61], [-4.099, -2.873, -12.566], [-0.313, -9.142, -12.534], [0.174, -4.808, -12.239], [-3.289, -0.259, -12.144], [-1.612, -2.537, -12.015], [-2.031, -8.699, -12.031], [-4.043, -6.765, -12.053], [-0.043, -5.337, -10.301], [1.574, -7.969, -10.309], [-4.601, -2.701, -10.291], [-3.056, -10.696, -10.209], [-3.197, -5.488, -10.175], [-1.602, -8.126, -10.193], [-3.103, -0.016, -10.217], [-1.536, -2.669, -10.172], [0.025, -8.939, -9.743], [-1.604, -6.289, -9.721], [-3.13, -3.665, -9.717], [-1.497, -0.822, -9.662], [0.06, -3.557, -9.656], [-4.675, -0.918, -9.671], [-3.17, -8.962, -9.576], [1.478, -6.25, -9.543], [0.014, -8.962, -7.801], [-1.546, -6.278, -7.78], [-3.095, -3.602, -7.778], [0.017, -3.583, -7.762], [-1.54, -0.89, -7.761], [-4.65, -0.908, -7.752], [-3.127, -8.95, -7.7], [1.511, -6.275, -7.682], [-1.553, -2.689, -7.197], [0.005, -10.754, -7.195], [-1.542, -8.065, -7.19], [-3.104, -5.387, -7.191], [-4.635, -2.695, -7.174], [-6.199, -0.003, -7.17], [-0.03, -5.368, -7.144], [1.531, -8.07, -7.132], [-1.547, -8.068, -5.276], [-3.105, -5.382, -5.274], [-4.653, -2.693, -5.269], [1.545, -8.07, -5.244], [-0.012, -5.37, -5.251], [-1.552, -2.687, -5.282], [-3.103, 0.005, -5.28], [0.005, -0.003, -5.265], [-3.102, -8.967, -4.689], [1.55, -6.27, -4.687], [-0.0, -3.578, -4.683], [-0.004, -8.969, -4.678], [-1.559, -6.278, -4.682], [-3.1, -3.59, -4.69], [-4.653, -0.898, -4.69], [-1.552, -0.896, -4.691], [-3.106, -8.966, -2.781], [1.553, -6.276, -2.781], [0.0, -3.586, -2.781], [0.0, -8.966, -2.781], [-1.553, -6.276, -2.781], [-3.106, -3.586, -2.781], [-4.659, -0.897, -2.781], [-1.553, -0.897, -2.781], [-1.553, -8.069, -2.193], [-3.106, -5.38, -2.193], [-4.659, -2.69, -2.193], [1.553, -8.069, -2.193], [0.0, -5.38, -2.193], [-1.553, -2.69, -2.193], [-3.106, 0.0, -2.193], [0.0, 0.0, -2.193], [-1.553, -8.069, -0.294], [-3.106, -5.38, -0.294], [-4.659, -2.69, -0.294], [1.553, -8.069, -0.294], [0.0, -5.38, -0.294], [-1.553, -2.69, -0.294], [-3.106, 0.0, -0.294], [0.0, 0.0, -0.294], [-3.106, -8.966, 0.294], [1.553, -6.276, 0.294], [0.0, -3.586, 0.294], [0.0, -8.966, 0.294], [-1.553, -6.276, 0.294], [-3.106, -3.586, 0.294], [-4.659, -0.897, 0.294], [-1.553, -0.897, 0.294], [-3.106, -8.966, 2.193], [1.553, -6.276, 2.193], [0.0, -3.586, 2.193], [0.0, -8.966, 2.193], [-1.553, -6.276, 2.193], [-3.106, -3.586, 2.193], [-4.659, -0.897, 2.193], [-1.553, -0.897, 2.193], [-1.553, -8.069, 2.781], [-3.106, -5.38, 2.781], [-4.659, -2.69, 2.781], [1.553, -8.069, 2.781], [0.0, -5.38, 2.781], [-1.553, -2.69, 2.781], [-3.106, 0.0, 2.781], [0.0, 0.0, 2.781], [-1.556, -8.073, 4.687], [-3.117, -5.378, 4.698], [-4.662, -2.689, 4.696], [1.558, -8.064, 4.677], [0.002, -5.383, 4.676], [-1.552, -2.696, 4.693], [-3.1, -0.009, 4.684], [0.004, 0.005, 4.676], [-3.116, -8.966, 5.28], [1.539, -6.284, 5.287], [-0.0, -3.604, 5.272], [0.013, -8.967, 5.251], [-1.549, -6.276, 5.253], [-3.108, -3.586, 5.276], [-4.664, -0.887, 5.267], [-1.536, -0.896, 5.262], [0.03, -8.972, 7.133], [-1.548, -6.283, 7.141], [-1.511, -0.896, 7.16], [-0.002, -3.617, 7.181], [-4.666, -0.879, 7.174], [-3.128, -8.953, 7.195], [-3.106, -3.589, 7.205], [1.523, -6.283, 7.211], [0.029, -10.758, 7.71], [-1.524, -8.083, 7.692], [-3.1, -5.422, 7.718], [-4.684, -2.674, 7.718], [-1.527, -2.677, 7.73], [-3.097, -10.73, 7.811], [1.527, -8.068, 7.83], [-0.04, -5.401, 7.835], [-1.474, -8.106, 9.526], [-3.039, -0.021, 9.557], [-3.08, -5.404, 9.614], [-1.539, -2.682, 9.636], [-4.669, -2.679, 9.628], [-3.077, -10.697, 9.777], [-0.095, -5.399, 9.795], [1.513, -8.033, 9.801], [-3.106, -3.597, 9.914], [-4.579, -0.862, 10.239], [-0.048, -9.059, 10.304], [-1.548, -0.89, 10.304], [-3.039, -8.803, 10.254], [0.005, -3.552, 10.302], [-1.672, -6.45, 10.348], [1.56, -6.16, 10.325], [-2.556, -7.568, 11.85], [-0.605, -9.673, 12.017], [-4.435, -5.513, 12.083], [-1.825, -1.135, 12.108], [-0.013, -3.32, 12.124], [-2.312, -9.445, 12.853], [-3.61, -0.88, 12.812], [1.978, -7.319, 12.896], [-1.743, -2.974, 12.887], [0.086, -5.141, 12.919], [-1.825, -4.949, 13.113], [1.968, -9.259, 13.068], [-3.671, -2.817, 13.094], [-5.528, -0.624, 13.153], [0.053, -7.137, 13.215], [-1.739, -6.749, 13.85], [-3.581, -4.614, 13.794], [0.789, -2.442, 13.818], [0.196, -8.983, 13.826], [-1.088, -0.252, 13.797], [-1.775, -8.845, 14.522], [-3.654, -6.689, 14.575], [-3.024, -0.244, 14.554], [0.689, -4.562, 14.572], [-1.178, -2.415, 14.558], [2.466, -8.693, 15.018], [-3.154, -2.247, 15.046], [-1.272, -4.454, 15.058], [0.611, -6.644, 15.129], [-4.956, -0.14, 15.08], [-4.939, -2.067, 15.802], [2.497, -10.616, 15.732], [-3.091, -4.198, 15.77], [0.649, -8.556, 15.795], [-1.203, -6.326, 15.816], [-4.854, -4.017, 16.637], [-0.504, -1.693, 16.526], [-3.024, -6.156, 16.536], [0.681, -10.48, 16.591], [-1.173, -8.224, 16.568], [-1.248, -10.186, 16.995], [-3.121, -8.145, 16.989], [-2.476, -1.681, 17.003], [1.25, -5.981, 17.011], [-0.599, -3.74, 16.983], [-4.33, -1.297, 17.692], [-3.142, -10.141, 17.633], [-2.488, -3.582, 17.713], [1.162, -7.919, 17.622], [-0.472, -5.525, 17.847], [-0.617, -7.56, 18.374], [-2.442, -5.455, 18.39], [1.293, -9.741, 18.406], [-4.34, -3.253, 18.414], [0.003, -1.284, 18.369], [-0.609, -9.541, 18.856], [-2.516, -7.39, 18.711], [-1.901, -0.906, 18.794], [-4.405, -5.228, 18.825], [-0.054, -3.333, 18.889], [0.032, -5.138, 19.745], [-1.852, -2.9, 19.583], [1.866, -7.234, 19.557], [-3.71, -0.794, 19.562], [-2.479, -9.366, 19.493], [0.03, -7.144, 20.38], [-1.824, -4.775, 20.373], [1.964, -9.116, 20.354], [-3.652, -2.832, 20.394], [-5.638, -0.534, 20.097]]}}], "notes_on_the_results": {"notes": ["the relaxation of cell 1 stopped before it had settled, so those values aren't a fully relaxed interface's", "at this strain the contact's ideal crystal is unstable, and distorts in the cell as it does in the bulk; the interface energy is rough, since a thin film needn't distort just as that bulk does, and each 0.03 eV an atom between them is worth about 0.4 J/m², or 17% of the interface energy"]}, "run_times": ["structure search with the learned potential PET-MAD, 2 runs (228 to 244 atoms): 980 to 991 s each on 16 vCPUs (AMD EPYC).", "r²SCAN relaxation in our DFT code (244 atoms): 1,040 s on 16 vCPUs (AMD EPYC).", "r²SCAN single point in our DFT code (244 atoms): 2,799 s on 16 vCPUs (AMD EPYC).", "relaxation of the strained bulk contact with the learned potential PET-MAD (2 atoms): 17 s on 4 vCPUs (AMD EPYC).", "relaxations of a shaken bulk supercell with the learned potential PET-MAD (80 atoms): 92 s on 16 vCPUs (AMD EPYC).", "r²SCAN relaxation of a bulk supercell of the contact in our DFT code (80 atoms): 189 s on 16 vCPUs (AMD EPYC).", "r²SCAN single point of a bulk supercell of the contact in our DFT code, 2 runs (80 atoms): 78 to 93 s each on 16 vCPUs (AMD EPYC).", "r²SCAN single points of the bulk references in our DFT code (2 atoms): 15 s on 16 vCPUs (Intel Xeon)."]}